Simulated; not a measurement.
{"formula": "CaRuAsF", "space_group": "P4/nmm", "property": "band gap", "method": {"name": "HSE06, without phonons or spin–orbit coupling", "program": "dft", "known_error": "In our tests HSE06 closed several narrow gaps, of up to 0.3 eV, and an optical one of 0.75 eV. A zero can also be false where the real crystal has a lower symmetry."}, "notes": ["The calculation keeps the crystal's symmetry, so it could miss a gap that needs orbitals or charges to order, or atoms to pair."], "values": {"band_gap_eV": 0.0}, "structure": {"origin_choice": 2, "cell": {"a": 4.053, "c": 8.082}, "sites": [["Ca", "2c", 0.25, 0.25, 0.3492], ["Ru", "2a", 0.75, 0.25, 0], ["As", "2c", 0.25, 0.25, 0.8367], ["F", "2b", 0.75, 0.25, 0.5]], "relaxed_in": "r²SCAN", "starting_structure": "a calculated one, made by putting other elements into a structure from the Materials Project or the Crystallography Open Database and relaxing it with the learned potential PET-OMat"}, "ground_state": {"method": "r²SCAN", "program": "dft", "energy_above_hull_meV_per_atom": 0, "band_gap_eV": 0.0, "magnetic_order": "none"}, "run_times": {"this_property": ["HSE06 single point with band energies (8 atoms, 128 k-points, bands at 1 k-point): 17 s on 16 vCPUs (AMD EPYC).", "HSE06 single point (8 atoms, 128 k-points): 16 s on 16 vCPUs (AMD EPYC).", "Together these used 8.8 vCPU-minutes."]}}